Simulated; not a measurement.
{"formula": "Rh3IrAl4", "space_group": "Pmmm", "property": "relaxed structure and formation energy", "method": {"name": "r²SCAN", "program": "dft", "known_error": "On alloys and other crystals with few anions or none in our tests, it missed measured formation enthalpies by 0.05 eV per atom and volumes by 1.5% on average. Its competing phases and elements may have used one too. Put on one zero, their energies agreed within 0.13 meV per atom in nine of ten, but about one magnetic run in fifty ended in another state."}, "notes": ["A learned potential took the relaxation's first steps, and DFT finished it. No distortion of lower symmetry was looked for, except any that an order of spins or orbitals brings, so the crystal may be unstable against one.", "The values with spin–orbit coupling rest on a further run, with no atom moved. All the others leave it out.", "The hull is built from a list of measured and predicted phases of these elements, in the same method. Most of those were relaxed by a learned potential and then loosely by DFT, which in a few left the potential's cell as it was.", "In our tests the cohesive energies of 22 transition metals missed by 0.4 eV per atom on average, and a compound carries its elements' errors in proportion.", "The states at the Fermi level are averaged over about 0.1 eV.", "A label such as Rh1 counts that element's sites, in the structure's order.", "The formation energy is relative to fcc Rh, fcc Ir and fcc Al.", "Our list of phases has no other structure of this formula, so none was compared."], "values": {"formation_energy_eV_per_atom": -1.136, "energy_above_hull_meV_per_atom": 1, "cohesive_energy_eV_per_atom": 5.86, "band_gap_eV": 0.0, "states_at_fermi_level_per_eV_per_atom": 0.24, "unenhanced_sommerfeld_coefficient_mJ_per_K2_per_mol_of_atoms": 0.57, "density_g_per_cm3": 9.53, "volume_Å3_per_atom": 13.26, "magnetic_order": "none", "formation_energy_with_spin_orbit_eV_per_atom": -1.126, "band_gap_with_spin_orbit_eV": 0.0, "states_at_fermi_level_with_spin_orbit_per_eV_per_atom": 0.24, "dimensions_of_bonding": 3, "is_polar": false, "nearest_neighbours_Å": {"Rh–Al": 2.57, "Ir–Al": 2.58}, "neighbours": {"Rh1": "8 Al (4 at 2.57 and 4 at 2.58 Å) and 6 Rh at 2.98 Å", "Rh2": "8 Al at 2.58 Å, 4 Rh at 2.98 Å and 2 Ir at 2.99 Å", "Ir": "8 Al (4 at 2.58 and 4 at 2.59 Å), 2 Ir at 2.98 Å and 4 Rh at 2.99 Å", "Al1": "8 Rh at 2.58 Å and 6 Al at 2.98 Å", "Al2": "4 Ir at 2.58 Å, 4 Rh at 2.58 Å and 6 Al (2 at 2.98 and 4 at 2.99 Å)", "Al3": "6 Rh (2 at 2.57 and 4 at 2.58 Å), 2 Ir at 2.59 Å and 6 Al (4 at 2.98 and 2 at 2.99 Å)"}, "lowest_mixture_of_other_formulas": [{"formula": "RhAl", "space_group": "Pm-3m", "share_of_atoms": 0.5, "formation_energy_eV_per_atom": -1.167, "structure_is_from": "the Materials Project"}, {"formula": "RhIrAl2", "space_group": "Fm-3m", "share_of_atoms": 0.5, "formation_energy_eV_per_atom": -1.107, "structure_is_from": "the Materials Project"}], "energy_above_that_mixture_meV_per_atom": 1}, "structure": {"cell": {"a": 2.98, "b": 4.22, "c": 8.433}, "sites": [["Rh", "1a", 0, 0, 0], ["Rh", "2r", 0, 0.5, 0.2495], ["Ir", "1c", 0, 0, 0.5], ["Al", "1f", 0.5, 0.5, 0], ["Al", "1h", 0.5, 0.5, 0.5], ["Al", "2s", 0.5, 0, 0.2488]], "relaxed_in": "r²SCAN", "before_relaxation": {"source": "a calculated one from the Alexandria database", "space_group": "Pmmm", "cell": {"a": 2.993, "b": 4.263, "c": 8.525}, "sites": [["Rh", "1a", 0, 0, 0], ["Rh", "2r", 0, 0.5, 0.2497], ["Ir", "1c", 0, 0, 0.5], ["Al", "1f", 0.5, 0.5, 0], ["Al", "1h", 0.5, 0.5, 0.5], ["Al", "2s", 0.5, 0, 0.2488]]}}, "notes_on_the_results": {"notes": ["The relaxed crystal is itself among the listed phases, one from Alexandria.", "No lower state came from starting with parallel spins.", "Its electrons could fill whole bands, but these overlap the next by at least 1.39 eV."]}, "run_times": {"relaxation_and_ground_state": ["The learned potential PET-MAD, first guess at the structure, which DFT may not use (8 atoms): 18 s on 4 vCPUs (AMD EPYC).", "r²SCAN single point, 5 runs (8 atoms): from 9 s (288 k-points, light settings) to 14 s (840 k-points) on 4 vCPUs (AMD EPYC), summing to 57 s.", "r²SCAN relaxation, 2 runs (8 atoms): 9 s (378 k-points, 5 steps) and 11 s (840 k-points, 4 steps) on 16 vCPUs (AMD EPYC).", "r²SCAN single point with band energies (8 atoms, 420 k-points, bands at 366 k-points): 10 s on 16 vCPUs (AMD EPYC).", "r²SCAN single point with density of states (8 atoms, 216 k-points, 1,728-point k-mesh for the density of states): 11 s on 16 vCPUs (AMD EPYC).", "r²SCAN+SOC single point with density of states (8 atoms, 216 k-points, 1,728-point k-mesh for the density of states): 21 s on 16 vCPUs (AMD EPYC).", "Together these used 22 vCPU-minutes."]}}